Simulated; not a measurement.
{"formula": "Y6BiAs2P3", "space_group": "C2/m", "property": "Bader charges", "method": {"name": "r²SCAN, with Bader's analysis of the density", "program": "our DFT code", "known_error": "In our tests on over 100 crystals, our DFT code's and VASP's mean charges of an element differed by 0.01 e in the median, and by about 0.3 e at most, in perchlorates, where our DFT code's match a calculation with all the electrons."}, "notes": ["Sites are numbered by element in the order of the structure's list, and are given only where an element's atoms differ by 0.05 e or more.", "A Bader charge is not an oxidation state: in a salt it's usually smaller, and in an alloy it also counts how the atoms share the space.", "Our own script averages the atoms' charges, and gives any maximum of the density on a bond between two like atoms of a non-metal or metalloid to those atoms.", "Electrons between the atoms, as in an electride, count as an atom's unless the density has a maximum there.", "The values leave out spin–orbit coupling."], "values": {"mean_charges_e": {"Y": 1.82, "Bi": -1.56, "As": -1.83, "P": -1.9}, "charges_of_unlike_sites_e": {"Y1": 1.85, "Y2": 1.83, "Y3": 1.78}, "mean_basin_volumes_Å3": {"Y": 15.6, "Bi": 39.4, "As": 34.2, "P": 32.2}}, "structure": {"cell": {"a": 18.01, "b": 4.105, "c": 8.292, "beta": 103.45}, "sites": [["Y", "4i", 0.167, 0, 0.5864], ["Y", "4i", 0.1744, 0, 0.0846], ["Y", "4i", 0.4989, 0, 0.2699], ["Bi", "2a", 0, 0, 0], ["As", "4i", 0.3329, 0, 0.6653], ["P", "2c", 0, 0, 0.5], ["P", "4i", 0.334, 0, 0.1684]], "relaxed_in": "r²SCAN", "starting_structure": "a calculated one from the Alexandria database"}, "ground_state": {"method": "r²SCAN", "program": "our DFT code", "energy_above_hull_meV_per_atom": 39, "magnetic_order": "none"}, "run_times": {"this_property": ["Our DFT code, r²SCAN single point with Bader charges (12 atoms, 288 k-points): 14 s on 16 vCPUs (AMD EPYC)."]}}